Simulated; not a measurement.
{"formula": "ScIrGe", "space_group": "P4/nmm", "property": "orbital make-up of the electronic states", "method": {"name": "r²SCAN, with Löwdin's projections of the states", "program": "our DFT code", "known_error": "In our tests on 61 crystals, our DFT code and VASP agreed within 0.05 eV on a centre and 1 point on a share nine times in ten, but another choice of orbitals often changes a share by 10 to 60% of itself, and typically moves a centre by 0.1 eV, or by 0.3 for an early metal's d and 0.7 for a metal's p."}, "notes": ["Our DFT code projects the states on free atoms' orbitals, made orthogonal by Löwdin's method, and our own script averages over energy, so counts and shares are approximate.", "A shell's centre is the mean energy of the middle 80% of its filled states, over all its element's atoms, and its marks are the means around their 10% and 90% points. Its count includes its share of the bonds, so a formally empty shell has one too.", "Energies are from the Fermi level, and states are counted down to −12 eV, or −17 for Sc 3d, Ge 4s and Ge 4p. A shell may have gaps between its marks, so its centre is a mean and needn't be a level. Weight in a distant band can pull a mark far out, and the centre too.", "Densities of states are of both spins, and are converged to about 5%, except beside narrow peaks and in dips. Those at the Fermi level are averaged over about 0.1 eV, so beside a steep edge they take in its tail.", "The rest of the states lies in shells that aren't named, such as most elements' outer s, or in no orbital, as between the atoms. Most metals' empty p shells aren't projected on, so their neighbours' counts and shares take in part of that weight.", "The d shell of Sc is wide enough to take in part of the neighbours' states, so its weight in the filled states and at the Fermi level can be too high.", "These states are calculated without spin–orbit coupling, which would split Ir 5d."], "caution": "The crystal's structure or ground state is in some doubt; see the notes after the results.", "structure": {"origin_choice": 2, "cell": {"a": 4.04, "c": 6.464}, "sites": [["Sc", "2c", 0.25, 0.25, 0.3069], ["Ir", "2a", 0.75, 0.25, 0], ["Ge", "2c", 0.25, 0.25, 0.7562]], "relaxed_in": "r²SCAN", "starting_structure": "a guess, made by putting other elements into a known structure and scaling its cell"}, "values": {"filled_shells": {"Sc 3d": {"electrons_per_atom": 1.8, "centre_eV": -2.21, "lower_mark_eV": -6.5, "upper_mark_eV": -0.3}, "Ir 5d": {"electrons_per_atom": 8.0, "centre_eV": -3.35, "lower_mark_eV": -5.8, "upper_mark_eV": -1.3}, "Ge 4s": {"electrons_per_atom": 1.4, "centre_eV": -9.39, "lower_mark_eV": -10.8, "upper_mark_eV": -3.9}, "Ge 4p": {"electrons_per_atom": 3.1, "centre_eV": -3.61, "lower_mark_eV": -6.1, "upper_mark_eV": -0.8}}, "states_at_the_fermi_level_per_eV_per_atom": 0.3, "mean_states_per_eV_per_atom_in_ranges_from_the_fermi_level": {"−1.5 to 0 eV": 0.56, "−0.3 to 0 eV": 0.41, "0 to 0.3 eV": 0.22, "0 to 1.5 eV": 0.45}, "shares_at_the_fermi_level_percent": {"Sc 3d": 55, "Ge 4p": 21, "Ir 5d": 16, "the rest": 8}, "states_at_the_fermi_level_per_eV_per_atom_of_its_element": {"Sc 3d": 0.49, "Ir 5d": 0.15, "Ge 4s": 0.004, "Ge 4p": 0.19}}, "ground_state": {"method": "r²SCAN", "program": "our DFT code", "energy_above_hull_meV_per_atom": 128, "magnetic_order": "none"}, "notes_on_the_results": {"notes": ["Within 1.5 eV of the Fermi level the density of states, per eV and atom and averaged over about 0.1 eV, is highest (0.83) at +0.65 eV. It stays above half of that from +0.38 to +1.08 eV. Within 1.5 eV of the Fermi level it is lowest (0.19) at the upper end of that range.", "The remaining notes are on the crystal's structure and ground state.", "The crystal's relaxation moved far from the starting structure.", "The crystal lies 128 meV per atom above another structure of this formula, one from the Materials Project in space group Pnma."]}, "run_times": {"this_property": ["Our DFT code, r²SCAN single point with density of states (6 atoms, 486 k-points, 2,560-point k-mesh for the density of states): 43 s on 4 vCPUs (Intel Xeon)."]}}